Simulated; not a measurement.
{"formula": "Rb4HgF7", "space_group": "C2/m", "property": "magnetic ground state among collinear orders", "method": {"name": "r²SCAN", "program": "dft", "known_error": "On insulators without a U in our tests, it told rightly whether a magnet has a net moment or is an antiferromagnet in 124 of 135, missed measured ordered moments by 0.4 μB on average, and gave an order to 9 of 22 that really have none. Its competing phases and elements may have used any of our builds. Put on one zero, their energies agreed within 0.13 meV per atom in nine of ten, but about one magnetic run in fifty ended in another state."}, "notes": ["The moments are spins alone, and a site's is that within a sphere whose radius is about 0.4 of its atom's shortest bond.", "A label such as F2 counts that element's sites, in the structure's order.", "The values with spin–orbit coupling rest on a further run, with no atom moved and the spins started along c. All the others leave it out."], "caution": "Some of these results are doubtful; see the notes after them.", "structure": {"cell": {"a": 13.716, "b": 4.751, "c": 9.231, "beta": 124.73}, "sites": [["Rb", "4i", 0.2634, 0, 0.6581], ["Rb", "4i", 0.423, 0, 0.2336], ["Hg", "2a", 0, 0, 0], ["F", "2b", 0, 0.5, 0], ["F", "4i", 0.0743, 0, 0.2681], ["F", "4i", 0.1643, 0, 0.0301], ["F", "4i", 0.3586, 0, 0.4614]], "relaxed_in": "r²SCAN", "starting_structure": "a calculated one from the Alexandria database"}, "values": {"magnetic_order": "antiferromagnetic", "kind_of_order_is_decided_in_this_method": false, "net_moment_μB_per_formula_unit": 0.0, "site_moments_μB": {"Hg": [0.32, -0.32], "F2": [0.17, -0.17], "F3": [0.17, -0.17]}, "with_spin_orbit": {"sizes_of_spin_moments_μB": {"Hg": 0.32, "F": {"from": 0.0, "to": 0.16}}}, "without_it_on_the_same_k_points": {"sizes_of_spin_moments_μB": {"Hg": 0.32, "F": {"from": 0.0, "to": 0.17}}}, "list_of_orders": [{"order": "the ground state's order (spins opposed in all of the Hg–Hg pairs at 4.75 Å, half at 7.26 Å and half at 8.11 Å)", "energy_meV_per_magnetic_atom": -0.4}, {"order": "spins opposed in none of the Hg–Hg pairs at 4.75 Å, all at 7.26 Å and all at 8.11 Å", "energy_meV_per_magnetic_atom": -0.3}, {"order": "spins opposed in none of the Hg–Hg pairs at 4.75 Å, all at 7.26 Å and none at 8.11 Å", "energy_meV_per_magnetic_atom": -0.3}, {"order": "parallel spins", "energy_meV_per_magnetic_atom": 0}]}, "ground_state": {"method": "r²SCAN", "program": "dft", "energy_above_hull_meV_per_atom": 10}, "notes_on_the_results": {"notes": ["By their coarse meshes of k-points, the list's energies can be several meV off.", "The lowest orders that were compared lie within 1 meV per magnetic atom of each other, so in this method the crystal would order only below about 10 K, if at all, unless other pairs of spins couple more strongly.", "The magnetic order is undecided, since the lowest states are too close to rank with confidence. One of them has a net moment of 1.0 μB per formula unit, and the values are for another. Spins are opposed in all of the Hg–Hg pairs at 4.75 Å. The spins form alternating (1 1 −1) layers, 4.2 Å apart. The pairs that F bridges at over 140° are Hg–F–Hg at 4.75 Å (180°), all opposed.", "This is the lowest state found from six collinear starts. The list's distances and energies, per Hg, are from rougher runs with fewer k-points, on the structure relaxed from parallel spins. With the full k-points, and relaxed only where that promised a gain, this state lies 0.4 meV per Hg below parallel spins. Relaxing this order promised next to no gain, so its structure is the one to which the parallel start relaxed. The gap depends on the order: in r²SCAN and on the same k-points, another state, with a net moment of 1.0 μB per formula unit, has a gap that is 0.14 eV narrower. The list leaves out further states, from 0.0 up.", "At its size, the gap in r²SCAN is typically 20 to 40% too narrow, by our tests, and can be under half the real one."]}}